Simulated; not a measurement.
{"film": "Rh", "face": "Rh(111)", "precursor": "[RhCl(PF3)2]2", "co_reactants": ["N2O"], "about": "A calculated cycle of thermal atomic layer deposition (ALD), in growth on one face of the film itself, so it says nothing of nucleation on another material. Its values are calculated, and use a measurement only where they say so. The precursor and the process may never have been tried, and volatility wasn't calculated. * marks an adsorbed species, (g) a gas and (s) a solid. Formulas show which atoms are joined, and no multiple bonds.", "caveat": "In rev-vdW-DF2's tests of this slab with Cl, CO and an adatom, a finer k-mesh than the energies' moved an energy of adsorption by up to 0.01 eV (0.6%), a wider cell (where the site was the same) by 0.04 eV (2.1%), and more held layers by 0.06 eV (3.0%), where the percentages are of those energies' mean size. The clean slab has no moment in rev-vdW-DF2, but r²SCAN+rVV10 has a magnetic state that is 3 meV an atom lower, which isn't used.", "series": ["Thermal ALD on Rh(111) with N2O, in which the metal's precursor changes", "Thermal ALD on Rh(111) from [RhCl(PF3)2]2, in which the co-reactant changes", "Thermal ALD from [RhCl(PF3)2]2 and N2O, in which the film or its face changes"], "conditions": "[RhCl(PF3)2]2 at 10 Pa for 2 s, then N2O at 100 Pa for 10 s, each followed by 5 s in vacuum. Single RhCl(PF3)2 units are in equilibrium with larger molecules, which are taken to land as such units with no barrier.", "method": {"slab": "The slab was cut from the crystal at rev-vdW-DF2's lattice (a = 3.811 Å), and is 6.6 Å thick, with its lowest 50% of atoms held.", "dft": "Plane-wave PAW DFT in our DFT code. Each adsorbed fragment and each step was calculated alone on a slab about 11 to 14 Å wide. Learned potentials proposed poses and paths, and rev-vdW-DF2 gave the structures and the adsorbates' harmonic vibrations. r²SCAN+rVV10, optB88-vdW and RPBE are single points on those. optB88-vdW is close kin to rev-vdW-DF2, so their agreement shows little. RPBE has no dispersion, and can leave a molecule unbound on those structures, which acts as a false barrier to its landing, so its kinetics means little for bulky precursors.", "network": "The steps were listed by rule: the loss of each ligand, the scissions of small fragments, chosen transfers of H and of ligands, and the ways to volatile products. A step outside that list may be faster. A metal complex or silane that any of our cycles doses is taken only in the pose in which it lands, even where a step makes it on the face. Some have a form that is lower by 0.2 to about 2 eV, so such a step can be far too slow.", "rates": "Harmonic transition-state theory, on the adsorbates' own modes less a saddle's lowest, with those under 50 cm⁻¹ raised to that, and ideal gases with their full entropy. There's no tunnelling, and equivalent paths count once. Diffusion and a molecule's landing in its adsorbed state are assumed to have no barrier. An atom joins or leaves a solid, with no barrier, as a bare adatom. On a flat face a lone one usually lies well above the solid, so the last ligand may leave more easily at a real step or island. A metal atom can also do so with one of the face's O, as at a kink, and in a further run with one halogen. Either can give etching, which may or may not be real. Where DFT's layers of a compound film's own elements, or of Al or Zn, gather into islands, atoms also pass straight between those and the solids, which can speed etching as well as growth, though a step's values are a lone adatom's. Other atoms first have to leave theirs.", "simulation": "Our own mean-field rate equations, with 15 sites a nm² and nothing fitted to measurements, ran from the clean face for up to 100 cycles. Residues can go on building up for thousands, so even a growth that isn't marked as still changing may later fall, or stop. By-products never return, one with a metal, Si or B but no C or H leaves no faster than its vapour pressure in that functional allows (where it isn't also a reactant, and the calculated solids and 100 Pa of O2 can make it up; RPBE's is often many powers of ten above the others', and can give false etching), and the face keeps its structure. In a cycle, residues stay on top and block the face, and a solid that their chemical potentials favour is only noted. The precursor was also run by itself, on the steps that all its cycles on this face share, and once more with its metal's carbides, nitrides, oxides and phosphides free to grow and one atomic layer of the film within reach. Any carbon of its own can also become graphite, with no barrier, in a third such run, and in no other. In those three its own O, and its N except on a nitride, are crowded as its other fragments are. No other solid has a surface of its own, so the model can miss the growth of an oxide that ends a real window. The cycles ended sooner only where they repeated exactly, or were very slow to integrate. Any others are marked as still changing if their deposit varied by over 5% plus 0.005 atoms a nm² in the last 30, unless they swing. A swing's mean can depend on the time steps. Bare foreign adatoms that are under 1e-20 a site name no solid, unless the face also holds islands of them, or bare carbon chains. A gas whose solids weren't calculated is assumed to have another halide's vapour pressure: RhCl3 takes RhI3's. In rev-vdW-DF2 at 300 °C, 37 pairs of one metal's like chlorides, bromides and iodides, of which at least one was under 100 Pa, differed by a mean 0.8 powers of ten (6% of the free energy of vaporisation), and Mo's and Rh's fluorides by up to 4.", "crowding": "A fragment's binding weakens as in DFT's layers of it, or of one with the same two or more atoms other than H, and steeply beyond the densest, which a small cell can make too sharp for a large ligand. Any other, and NH3, is raised by the layer's spreading pressure times its van der Waals footprint, and if it's volatile by at most its binding. Any attraction in DFT's layers is left out, unless single atoms gather into islands. A gas with a calculated vapour pressure counts as volatile above 1e-4 Pa, a sharp switch that can itself start or stop the growth. Only this cycle's own layers lend their curves, so another cycle on this face may crowd the same fragment differently. A molecule that may lie on top of the layer takes almost no room, so one that evaporates slowly can pile up past a layer. A metal complex's saddle is raised as its reactants are, and any other by the mean of its two sides. There are no hydrogen bonds between unlike species, so NH3 and H2O are hindered too much. In 5678 of our rev-vdW-DF2 calculations of a fragment or a saddle in a layer of another, made after this rule was chosen, the mean rise was 0.52 eV, and 0.80 eV by this rule, whose mean error was 0.50 eV (77% of the rises' mean size). 40% of those layers were of O, CO, Cl or F, and 75% on pure metals. A full layer can jam, since a step's products need their whole size in it, which can give a false lack of growth. Growth can be very sensitive to those sizes: making one residue 7% smaller cut one cycle's a hundredfold, and giving fragments that differ only in H their own sizes, in place of one, moved some onsets by over 200 K, in several functionals alike. The model also assumes that H crowds only H, that bare metal atoms crowd only each other, that a co-reactant's own O, N, halogen, Si, B, Al or Zn species crowd only each other (but for O beside a halide or oxide precursor), and that all the rest crowd each other. In DFT's layers those groups do crowd each other. The assumption stands in for a real layer's defects and for reactions on top of it, so the groups' amounts can add up to more than a real face holds. One further run has a single group."}, "checks_against_measurements": ["This model missed our pass mark against published processes (70% of each outcome right, and temperatures within 50 K, better than guessing their median and 75% in order). So did an earlier version, whose cases guided its changes. It ran at its own doses, on flat faces, and is fitted to no case, but wasn't built blind to any. Growth counted, self-limited or not, at any temperature that the paper tried, unless one foreign solid stayed favoured. The figures are rev-vdW-DF2's. Its new cases are too few for a pass. Of 6 processes that grew the metal, it grew it in 3, but all of those are just old cases with one more dose. In 6 that grew an oxide or a nitride, it grew no metal, but nothing else either. For 7 precursors, its temperatures of decomposition were a mean 219 K from the published ones (42% of the absolute temperature; +162 K with its sign), or 120 K (23%; +40 K) if their carbon can become graphite, against 85 K for guessing their median. Many of the published ones are only upper bounds, and one is disputed. On the old cases, which are no test of the changes, it grew the metal in 19 of the 24 that did (RPBE in 4, and rev-vdW-DF2 in 2 if every adsorbate crowds every other), and wrongly in 3 of the 11 that didn't. It was off by 78 K (16%; +58 K) in 18 lowest reported temperatures of growth, against 47 K for guessing, and by 267 K (50%; +255 K) in 8 of decomposition, or 126 K (24%; +37 K) with graphite, against 86 K. Temperatures outside 50 to 650 °C count as those ends, and without graphite 9 of the 15 precursors didn't decompose below 650 °C. Most of the processes that grew the metal burn the ligands of Ru, Rh or Ir, and none confirms the model's growth from a chloride, or of a silicide or an aluminide.", "Against the tabulated enthalpies of 26 whole reactions of 12 precursors (halides, carbonyls and RuO₄), for each molecule of precursor, the mean absolute error was 1.57 eV (47% of the mean size) in rev-vdW-DF2, 1.59 (47%) in r²SCAN+rVV10, 1.94 (57%) in optB88-vdW and 1.76 (52%) in RPBE. Every one was too far uphill in every method, so the methods' spread doesn't show this error. VASP repeated three of them in all but RPBE, and was a further 0.05 to 0.36 eV uphill (2% to 13% of the error). In rev-vdW-DF2, 93 differences between them of over 0.3 eV (5.1 on average) were 15% off, and 95% had the right sign. So rev-vdW-DF2 missed our pass mark (0.5 eV and 15%). For 3 that burn two precursors' ligands, the mean absolute error was 5.53 eV (8.9% of the mean size) in rev-vdW-DF2, 4.46 (7.1%) in r²SCAN+rVV10, 5.67 (9.1%) in optB88-vdW and 4.88 (7.8%) in RPBE. So rev-vdW-DF2 missed our pass mark (the same).", "Against 15 barriers of small molecules on Ru, Rh, Ir and NiAl, derived from measurements (three are those of functionals that match molecular beams, one of them RPBE), the mean absolute error was 0.41 eV (46% of the mean size) in rev-vdW-DF2, 0.50 (55%) in r²SCAN+rVV10, 0.35 (39%) in optB88-vdW and 0.16 (18%) in RPBE. On average rev-vdW-DF2 put the 7 from the gas 0.56 eV (77%) too low, the 5 splittings on the surface 0.29 eV (31%) too low and the 3 recombinations 0.28 eV (22%) too high. In rev-vdW-DF2, 29 differences between them of over 0.2 eV (0.87 on average) were 58% off, and 86% had the right sign. So rev-vdW-DF2 missed our pass mark (0.2 eV and 25%, with differences under 50% off and 85% right in sign). RPBE met it. Trends between faces are barely tested. No measured case had a halogen, a precursor or a large ligand, or was on Mo or a silicide.", "Against 9 binding energies of H, O and small molecules on Ru, Rh and Ir, derived from measurements, the mean absolute error was 0.33 eV (29% of the mean size) in rev-vdW-DF2, 0.49 (43%) in r²SCAN+rVV10, 0.33 (29%) in optB88-vdW and 0.29 (25%) in RPBE. In rev-vdW-DF2, all of them were too strong. RPBE's error is mostly that of NH₃ and two alkanes, which it binds too weakly or not at all. In rev-vdW-DF2, 7 differences between them of over 0.2 eV (0.61 on average) were 25% off, and 100% had the right sign. So rev-vdW-DF2 missed our pass mark (0.2 eV and 25%, with differences under 50% off and 85% right in sign). Trends between faces are barely tested. No measured case had a halogen, a precursor or a large ligand, or was on Mo or a compound."], "this_network": {"fragments": 28, "steps": {"with a saddle": 25, "with no saddle on their lowest proposed path": 1, "dropped, since a fragment of theirs falls apart by itself": 2}, "layers": 7}, "how_steps_are_given": "Each functional's list is the reaction energy and the barrier (electronic, in eV), and log10 of the rate constant per second at 200, 300 and 400 °C. All are for the bare face, and count from reactants that lie apart, so crowding changes them. A rate is the constant times each reactant's coverage, and a landing's is for one site at its dose's pressure. The bonds and the prefactor are rev-vdW-DF2's, and the prefactor goes with the electronic barrier at 300 °C. The lists of fastest steps rank only scissions, chosen transfers and desorption, and not additions or most other reverse steps, which may be faster.", "cycle": {"simulation": "rev-vdW-DF2's at 400 °C", "outcome": "no growth of Rh, with solid RhO2 favoured", "route": "A closed route for one unit of film, which doesn't run at any useful rate. It's pieced together from the commonest steps in any of that simulation's cycles, with a preference for taking up a co-reactant and for ordinary by-products.", "net": {"reaction": "RhCl(PF3)2(g) + 2 N2O(g) → Rh(s) + 2 POF3(g) + 1/2 Cl2(g) + 2 N2(g)", "electronic energy, and free energy at 200, 300 and 400 °C with each gas at 1 bar, in eV": {"rev-vdW-DF2": [-5.35, -6.3, -6.47, -6.64], "r²SCAN+rVV10": [-5.76, -6.71, -6.89, -7.06], "optB88-vdW": [-5.48, -6.43, -6.6, -6.77], "RPBE": [-4.94, -5.89, -6.06, -6.23]}, "agreement": "The functionals agree on the sign at 300 °C, where they differ by up to 0.83 eV, or 13% of its mean size.", "by_other_methods": {"about": "Enthalpy at 298 K, partly from measurement. The gases and the solid's free atoms are in each method, in Gaussians, with rev-vdW-DF2's vibrations. The atoms condense by their elements' measured enthalpies of sublimation (CRC Handbook, 2000), and a compound forms from its elements in rev-vdW-DF2. It has no spin–orbit coupling, whose lowering of a heavy atom would put deposition further downhill. No rate or simulation uses it. Against the tabulated enthalpies of 12 reductions of gaseous halides and oxides by H₂, the mean absolute error was 0.46 eV (20% of the mean size) in ωB97M-V, 0.55 (23%) in ωB97M(2) and 0.35 (15%) in CCSD(T). So ωB97M-V missed our pass mark (0.5 eV and 15%). On the 26 reactions by which the slabs' methods were checked, the mean absolute error was 0.72 eV (21% of the mean size) in ωB97M-V, 0.85 (25%) in ωB97M(2) and 0.32 (9.4%) in CCSD(T). On the 3 that burn ligands, the mean absolute error was 1.68 eV (2.7% of the mean size) in ωB97M-V, 1.68 (2.7%) in ωB97M(2) and 0.32 (2.1%) in CCSD(T) (on the 1 that gave a value). No scored case had Rh or Ir.", "enthalpy_at_25_°C_eV": {"CCSD(T)": -7.34, "ωB97M-V": -7.31, "ωB97M(2)": -6.9}}}, "doses": [{"dose": "[RhCl(PF3)2]2", "sum": "RhCl(PF3)2(g) + 2 O* → Rh(s) + 2 POF3(g) + 1/2 Cl2(g)", "steps": [{"step": "RhCl(PF3)2(g) → RhCl(PF3)2*", "rev-vdW-DF2": [-3.33, 0.0, -0.9, 1.1, 2.5], "r²SCAN+rVV10": [-3.86, 0.0, -2.0, 0.2, 1.8], "optB88-vdW": [-3.39, 0.0, -1.2, 0.9, 2.3], "RPBE": [-1.48, 0.0, 2.7, 3.6, 3.6]}, {"step": "RhCl(PF3)2* → RhCl(PF3)* + PF3*", "rev-vdW-DF2": [-0.41, 0.13, 11.8, 12.0, 12.2], "r²SCAN+rVV10": [-0.51, 0.19, 11.1, 11.5, 11.7], "optB88-vdW": [-0.37, 0.13, 11.8, 12.0, 12.2], "RPBE": [-0.46, 0.08, 12.3, 12.5, 12.6], "bonds_at_the_saddle": "Rh–P 3.09 Å", "log10_prefactor": 13.1}, {"step": "RhCl(PF3)* → RhCl* + PF3*", "rev-vdW-DF2": [0.23, 0.46, 8.0, 8.9, 9.5], "r²SCAN+rVV10": [0.29, 0.5, 7.6, 8.6, 9.2], "optB88-vdW": [0.2, 0.46, 8.0, 8.8, 9.4], "RPBE": [0.17, 0.53, 7.3, 8.3, 9.0], "bonds_at_the_saddle": "Rh–P 3.26 Å", "log10_prefactor": 12.9}, {"step": "PF3* + O* → POF3*", "times": "2", "rev-vdW-DF2": [0.77, 0.87, 3.3, 4.9, 6.1], "r²SCAN+rVV10": [0.77, 0.94, 2.7, 4.4, 5.6], "optB88-vdW": [0.76, 0.86, 3.5, 5.1, 6.2], "RPBE": [0.86, 0.94, 2.6, 4.3, 5.6], "bonds_at_the_saddle": "O–P 2.14 Å", "log10_prefactor": 12.6}, {"step": "POF3* → POF3(g)", "times": "2", "rev-vdW-DF2": [0.49, 0.49, 12.0, 12.8, 13.1], "r²SCAN+rVV10": [0.7, 0.7, 9.7, 10.9, 11.7], "optB88-vdW": [0.52, 0.52, 11.7, 12.5, 13.1], "RPBE": [-0.48, 0.0, 13.0, 13.1, 13.1], "log10_prefactor": 17.0}, {"step": "RhCl* → Rh* + Cl*", "rev-vdW-DF2": [-0.02, 0.23, 10.1, 10.5, 10.8], "r²SCAN+rVV10": [-0.03, 0.24, 10.0, 10.4, 10.8], "optB88-vdW": [0.03, 0.26, 9.7, 10.2, 10.6], "RPBE": [0.07, 0.32, 9.2, 9.7, 10.2], "bonds_at_the_saddle": "Rh–Cl 2.86 Å", "log10_prefactor": 12.5}, {"step": "2 Cl* → Cl2(g)", "times": "1/2", "note": "No minimum was found for Cl2*, whose pieces stand for it.", "rev-vdW-DF2": [4.38, 4.38, -30.0, -22.0, -16.4], "r²SCAN+rVV10": [5.01, 5.01, -36.7, -27.6, -21.2], "optB88-vdW": [4.31, 4.31, -29.2, -21.4, -15.9], "RPBE": [3.31, 3.31, -18.7, -12.7, -8.5], "log10_prefactor": 16.4}, {"step": "Rh* → Rh(s)", "reaction_energy_eV": {"rev-vdW-DF2": -1.55, "r²SCAN+rVV10": -1.62, "optB88-vdW": -1.47, "RPBE": -1.36}}]}, {"dose": "N2O", "sum": "2 N2O(g) → 2 N2(g) + 2 O*", "steps": [{"step": "N2O(g) → N2O*", "times": "2", "rev-vdW-DF2": [-0.6, 0.0, 5.1, 5.0, 5.0], "r²SCAN+rVV10": [-0.79, 0.0, 5.1, 5.0, 5.0], "optB88-vdW": [-0.57, 0.0, 5.1, 5.0, 5.0], "RPBE": [0.22, 0.22, -0.8, -0.3, 0.1]}, {"step": "N2O* → N2* + O*", "times": "2", "rev-vdW-DF2": [-2.52, 0.21, 11.7, 12.1, 12.3], "r²SCAN+rVV10": [-2.7, 0.24, 11.3, 11.8, 12.1], "optB88-vdW": [-2.65, 0.1, 12.8, 13.0, 13.1], "RPBE": [-2.58, 0.17, 12.1, 12.4, 12.6], "bonds_at_the_saddle": "N–O 1.54 Å", "log10_prefactor": 13.9}, {"step": "N2* → N2(g)", "times": "2", "rev-vdW-DF2": [0.64, 0.64, 9.1, 10.1, 10.8], "r²SCAN+rVV10": [0.76, 0.76, 7.8, 9.0, 9.9], "optB88-vdW": [0.63, 0.63, 9.2, 10.2, 10.9], "RPBE": [0.21, 0.21, 13.0, 13.1, 13.1], "log10_prefactor": 15.7}]}]}, "competing_reactions": {"fastest_steps_of_each_reactant_and_ligand": {"RhCl(PF3)2*": [{"step": "RhCl(PF3)2* → Rh(PF3)2* + Cl*", "rev-vdW-DF2": [-0.06, 0.07, 12.2, 12.3, 12.4], "r²SCAN+rVV10": [0.01, 0.2, 10.8, 11.2, 11.5], "optB88-vdW": [-0.04, 0.06, 12.3, 12.5, 12.5], "RPBE": [-0.27, 0.0, 13.0, 13.1, 13.1], "bonds_at_the_saddle": "Rh–Cl 3.15 Å", "log10_prefactor": 13.0}, {"step": "RhCl(PF3)2* → RhCl(PF3)* + PF3*", "values": "as above"}, {"step": "RhCl(PF3)2* → RhCl(PF3)2(g)", "rev-vdW-DF2": [3.33, 3.33, -16.4, -10.4, -6.2], "r²SCAN+rVV10": [3.86, 3.86, -22.2, -15.1, -10.2], "optB88-vdW": [3.39, 3.39, -17.1, -11.0, -6.7], "RPBE": [1.48, 1.48, 3.2, 5.8, 7.6], "log10_prefactor": 18.8}], "N2O*": [{"step": "N2O* → N2* + O*", "values": "as above"}, {"step": "N2O* → N2O(g)", "rev-vdW-DF2": [0.6, 0.6, 10.1, 11.2, 11.9], "r²SCAN+rVV10": [0.79, 0.79, 8.1, 9.5, 10.5], "optB88-vdW": [0.57, 0.57, 10.4, 11.4, 12.1], "RPBE": [-0.22, 0.0, 13.0, 13.1, 13.1], "log10_prefactor": 16.5}, {"step": "N2O* → NO* + N*", "rev-vdW-DF2": [-1.91, 0.2, 10.8, 11.1, 11.3], "r²SCAN+rVV10": [-2.05, 0.16, 11.2, 11.4, 11.6], "optB88-vdW": [-1.86, 0.19, 10.8, 11.1, 11.3], "RPBE": [-1.74, 0.37, 8.9, 9.6, 10.0], "bonds_at_the_saddle": "N–N 1.62 Å", "log10_prefactor": 12.8}], "PF3*": [{"step": "PF3* → PF2* + F*", "rev-vdW-DF2": [0.43, 1.0, 2.6, 4.4, 5.6], "r²SCAN+rVV10": [0.32, 1.05, 2.0, 3.9, 5.3], "optB88-vdW": [0.46, 1.03, 2.2, 4.1, 5.4], "RPBE": [0.61, 1.19, 0.5, 2.7, 4.2], "bonds_at_the_saddle": "P–F 2.23 Å", "log10_prefactor": 13.1}, {"step": "PF3* → PF3(g)", "rev-vdW-DF2": [1.81, 1.81, -1.8, 1.4, 3.5], "r²SCAN+rVV10": [2.28, 2.28, -6.7, -2.7, 0.1], "optB88-vdW": [1.81, 1.81, -1.8, 1.4, 3.6], "RPBE": [1.2, 1.2, 4.7, 6.7, 8.1], "log10_prefactor": 17.3}]}, "the_precursor_alone": {"about": "One dose and purge of the precursor on the clean face at 400 °C, in rev-vdW-DF2's simulation.", "gases_given_off_less_taken_up_per_nm2": {"PF3(g)": 16, "[RhCl(PF3)2]2(g)": -3.3, "RhCl(PF3)2(g)": -1.6, "Cl2(g)": 0.57}, "left_on_each_nm2": {"Cl*": 7.1}, "doubt": "For its gases to leave at 400 °C, the model's crowding has to weaken their binding: Cl2's by at least 2.1 eV. On a real face they may stay, or react in another way.", "one_of_its_routes": "[RhCl(PF3)2]2(g) → 2 Rh(s) + 4 PF3(g) + 2 Cl*", "steps": [{"step": "[RhCl(PF3)2]2(g) → 2 RhCl(PF3)2*", "rev-vdW-DF2": [-4.31, 0.0, 3.5, 3.5, 3.4], "r²SCAN+rVV10": [-5.19, 0.0, 3.5, 3.5, 3.4], "optB88-vdW": [-4.4, 0.0, 3.5, 3.5, 3.4], "RPBE": [-1.32, 0.0, 3.5, 2.3, 0.3]}, {"step": "RhCl(PF3)2* → RhCl(PF3)* + PF3*", "times": "2", "values": "as above"}, {"step": "RhCl(PF3)* → RhCl* + PF3*", "times": "2", "values": "as above"}, {"step": "PF3* → PF3(g)", "times": "4", "values": "as above"}, {"step": "RhCl* → Rh* + Cl*", "times": "2", "values": "as above"}, {"step": "Rh* → Rh(s)", "times": "2", "values": "as above"}]}, "by_thermodynamics": {"about": "Each reactant's most favourable overall reaction by itself or with the film, whatever its rate, among the calculated solids and this network's gases, by rev-vdW-DF2's free energy at 300 °C.", "[RhCl(PF3)2]2": {"reaction": "[RhCl(PF3)2]2(g) → 2 Rh(s) + 4 PF3(g) + Cl2(g)", "electronic energy, and free energy at 200, 300 and 400 °C with each gas at 1 bar, in eV": {"rev-vdW-DF2": [3.83, 0.48, -0.14, -0.76], "r²SCAN+rVV10": [5.17, 1.83, 1.2, 0.59], "optB88-vdW": [3.93, 0.59, -0.03, -0.65], "RPBE": [3.63, 0.29, -0.34, -0.95]}, "agreement": "The functionals disagree on the sign at 300 °C, where they differ by up to 1.54 eV, or 360% of its mean size."}, "N2O": {"reaction": "1/2 Rh(s) + N2O(g) → 1/2 RhO2(s) + N2(g)", "electronic energy, and free energy at 200, 300 and 400 °C with each gas at 1 bar, in eV": {"rev-vdW-DF2": [-1.69, -1.63, -1.61, -1.59], "r²SCAN+rVV10": [-1.93, -1.86, -1.84, -1.83], "optB88-vdW": [-1.89, -1.82, -1.8, -1.79], "RPBE": [-1.31, -1.25, -1.23, -1.21]}, "agreement": "The functionals agree on the sign at 300 °C, where they differ by up to 0.61 eV, or 38% of its mean size."}}, "decomposition_in_the_gas": {"method": "Single points in Gaussian bases in our DFT code, on PBE0-D3(BJ) structures, for the single steps that a search with the learned potential OrbMol-v2 found likeliest. Saddles have transition-state theory's rates, and bonds that break without one a ceiling, from rejoining at every collision. The rates are for 10 Pa of the vapour in 100 Pa of N2, and are forward ones alone, so less is lost where the products rejoin. Surfaces, chains and routes of several steps aren't counted, and can be far faster. Against 5 measured rates of silanes' and aluminium alkyls' eliminations at high pressure, the rates were off by a mean factor of 18.1 in ωB97M-V, 19.8 in PBE0-D3(BJ) and 86.0 in r²SCAN-D4. As free-energy barriers, in ωB97M-V, 8 differences between them of over 0.2 eV (0.68 on average) were 29% off, and 100% had the right sign. So ωB97M-V missed our pass mark (tenfold, with differences under 50% off and 85% right in sign). No transition metal's rate was checked, nor the slowing at low pressure. These rates aren't in the simulation.", "[RhCl(PF3)2]2": {"fastest_at_400_°C": "Rh2Cl2(PF3)4 → Rh2Cl2(PF3)3 + PF3", "log10 of a ceiling on the calculated channels' forward rate per second at 200, 300 and 400 °C": {"ωB97M-V": [-3.0, 1.0, 3.8], "PBE0-D3(BJ)": [-5.1, -0.7, 2.4], "r²SCAN-D4": [-7.0, -2.3, 1.1], "ωB97M(2)": [-5.8, -1.3, 1.9]}, "notes_on_the_results": {"doubts": ["The splitting of Rh2Cl2(PF3)4 isn't counted as decomposition. In ωB97M-V, under 0.1% of the formula units in 10 Pa are single RhCl(PF3)2 at 100 °C, and 0.626% at 400 °C. The total lacks their reactions with each other, and the oligomers' own channels, but for a neutral ligand's loss."]}}, "N2O": {"fastest_at_400_°C": "N2O → N2 + O", "doubts": ["Some of these results are doubtful; see the notes after them."], "log10 of a ceiling on the calculated channels' forward rate per second at 200, 300 and 400 °C": {"ωB97M-V": [-8.2, -5.2, -3.2], "PBE0-D3(BJ)": [-12.3, -8.5, -5.9], "r²SCAN-D4": [-14.2, -10.2, -7.3], "ωB97M(2)": [-8.5, -5.5, -3.4], "CCSD(T)": [-7.4, -4.6, -2.6]}, "notes_on_the_results": {"doubts": ["The fastest channel, N2O → N2 + O, needs a change of spin, so its real rate may be lower by many powers of ten."]}}}}, "simulated_growth": {"about": "Simulated every 25 °C. Growth is the metal's atoms a nm² in the last cycle, and counts from 0.15. It's unlimited, as in chemical vapour deposition, if it's over 30 or if a dose of the precursor by itself still deposits over a quarter as much after 200 to 1,900 s of it, on the shared steps, which lack any traps or routes that this cycle's add. That deposit may then still be changing, by tenfold or more. What one reactant deposits otherwise is named at about that share, and etching is a net loss of the metal. Such rates assume an endless supply of gas. Self-limited growth needn't be saturated, since the cycle may clear the residues that stop a reactant by itself. A window is where growth is self-limited, the metal's share of the deposit is within 9 at.% of the film's, the precursor doesn't go on depositing with its residues, and no foreign solid is named. One is named only if it's favoured at the end of every dose (in unlimited growth, of the precursor's), among the elements and the incomplete set of compounds, nearly all binary, that were calculated. The face also has to hold over one atom a nm² of each of its foreign elements, even if only in whole ligands, so a solid may be favoured within a window too. Of several, the one that gains most for each of its atoms is named, though another may be more stable. All four functionals put every checked deposition from a halide, a carbonyl or RuO4 too far uphill, by about half of its enthalpy's mean size, so a lack of growth, or etching, may be false even where they agree.", "doubt": "RhCl3 (which is assumed to be as volatile as RhI3) leaves as fast as its vapour pressure in the model allows at 550 to 625 °C in r²SCAN+rVV10; 525 °C in optB88-vdW. That rate is an upper bound, and the pressure can be several powers of ten off, so any etching, onset or end of growth there is unsure. ", "rev-vdW-DF2": {"outcomes": {"50 to 125 °C": "no growth of Rh", "150 to 400 °C": "no growth of Rh, with solid RhO2 favoured", "425 to 450 °C": "unlimited growth, with solid RhO2 favoured", "475 to 650 °C": "unlimited growth"}, "°C": [100, 150, 200, 250, 300, 350, 400], "Rh in a cycle": [0, 0, 0.011, 0, 0, 0, 0], "Rh from the precursor alone": [0, 0, 0, 0.012, 0.007, 0.14, 1.1], "at_400_°C_where_the_cycles_give_no_growth": {"left_on_each_nm2": {"O*": 8.9, "N*": 4.0}, "most_limiting_step": "2 O* → O2*, in the dose and purge of N2O. Its barrier on the bare face is 2.81 eV. Made ten times faster both ways, it raises the growth a few cycles later from 7.6e-05 to 0.65, the most of 18 tried that pile up no residue. Over the last 20 of 200 more cycles the mean growth is 0.65 with that haste, and 7.6e-05 without."}}, "r²SCAN+rVV10": {"outcomes": {"50 to 75 °C": "no growth of Rh, with solid Rh2O3 favoured", "100 to 150 °C": "no growth of Rh", "175 to 200 °C": "no growth of Rh, with solid RhO2 favoured", "225 to 250 °C": "no growth of Rh, with solid Rh2O3 favoured", "275 to 375 °C": "no growth of Rh, with solid RhO2 favoured", "400 to 475 °C": "no growth of Rh, with solid Rh2O3 favoured", "500 to 650 °C": "unlimited growth"}, "°C": [100, 150, 200, 250, 300, 350, 400], "Rh in a cycle": [0, 0, 0, 0.01, 0, 0, 0], "Rh from the precursor alone": [0, 0, 0, 0, 0.018, 0.0062, 0.12], "at_400_°C_where_the_cycles_give_no_growth": {"left_on_each_nm2": {"O*": 14, "N*": 4.4}}}, "optB88-vdW": {"outcomes": {"50 to 125 °C": "no growth of Rh", "150 to 400 °C": "no growth of Rh, with solid RhO2 favoured", "425 to 475 °C": "unlimited growth, with solid RhO2 favoured", "500 to 650 °C": "unlimited growth"}, "°C": [100, 150, 200, 250, 300, 350, 400], "Rh in a cycle": [0, 0, 0, 0, 0, 0, 0], "Rh from the precursor alone": [0, 0, 0, 0.018, 0.011, 0.2, 1.5], "still_changing_in_the_last_cycle": "200 °C", "at_400_°C_where_the_cycles_give_no_growth": {"left_on_each_nm2": {"O*": 8.8, "N*": 4.0}, "most_limiting_step": "2 O* → O2*, in the dose and purge of N2O. Its barrier on the bare face is 2.80 eV. Made ten times faster both ways, it raises the growth a few cycles later from 0.00049 to 0.7, the most of 20 tried that pile up no residue. Over the last 20 of 200 more cycles the mean growth is 0.7 with that haste, and 0.00049 without."}}, "RPBE": {"outcomes": {"50 to 250 °C": "no growth of Rh", "275 to 325 °C": "unlimited growth", "350 to 375 °C": "no growth of Rh", "400 to 650 °C": "unlimited growth"}, "°C": [100, 150, 200, 250, 300, 350, 400], "Rh in a cycle": [0, 0, 0, 0.089, 0.55, 0.032, 0.18], "Rh from the precursor alone": [0.0052, 0, 0, 0.047, 0.54, 2.9, 10], "still_changing_in_the_last_cycle": "300 to 350 °C", "earlier_cycles_that_did_grow_where_the_last_doesn't,_if_ten_or_more": {"350 °C": 90, "375 °C": 51}, "at_250_°C_where_the_cycles_give_no_growth": {"left_on_each_nm2": {"Cl*": 6.3, "O*": 0.31}, "most_limiting_step": "2 Cl* → Cl2(g), in the dose and purge of N2O. Its barrier on the bare face is 3.31 eV. Made ten times faster both ways, it raises the growth a few cycles later from 0.089 to 0.32, the most of 5 tried that pile up no residue. Over the last 20 of 200 more cycles the mean growth is 0.29 with that haste, and 0.08 without."}}, "rev-vdW-DF2, if every adsorbate crowds every other": {"50 to 225 °C": "no growth of Rh", "250 to 400 °C": "no growth of Rh, with solid RhO2 favoured", "425 to 450 °C": "unlimited growth, with solid RhO2 favoured", "475 to 650 °C": "unlimited growth"}, "rev-vdW-DF2, if a metal atom can join or leave the film with one halogen, as at a kink": {"50 °C": "no growth of Rh", "75 to 400 °C": "no growth of Rh, with solid RhO2 favoured", "425 to 450 °C": "unlimited growth, with solid RhO2 favoured", "475 to 650 °C": "unlimited growth"}}, "one_simulated_cycle": {"about": "Cycle 14 of rev-vdW-DF2's simulation at 400 °C, on each nm². Only the largest amounts are given.", "doses": [{"dose": "[RhCl(PF3)2]2", "gases_given_off_less_taken_up": {"O2(g)": 0.18, "NO(g)": 0.0095, "N2(g)": 0.0075}, "left_after_its_purge": {"O*": 8.6, "N*": 4.0}}, {"dose": "N2O", "gases_given_off_less_taken_up": {"N2O(g)": -3.3, "N2(g)": 3.2, "O2(g)": 1.4, "NO(g)": 0.18}, "left_after_its_purge": {"O*": 8.9, "N*": 4.0}}]}, "simulated_window_up_to_400_°C": {"rev-vdW-DF2": "none", "r²SCAN+rVV10": "none", "optB88-vdW": "none", "RPBE": "none", "agreement": "No functional has one.", "rev-vdW-DF2, if every adsorbate crowds every other": "none", "rev-vdW-DF2, if a metal atom can join or leave the film with one halogen, as at a kink": "none"}}